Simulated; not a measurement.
{"formula": "Ni3Si", "space_group": "Pm-3m", "property": "the elastic constants, and the bulk, shear and Young's moduli", "method": {"name": "small strains, starting from the crystal as relaxed in PBE", "program": "our DFT code", "run_in": "PBE", "as_run": ["Our DFT code strained the relaxed crystal, in PBE."], "in_general": "The cell is strained slightly along each independent direction, its atoms are relaxed, and the elastic constants are read from the stresses, in the ground state's own method and magnetic order. The moduli are Hill's means for a dense polycrystal at 0 K. They say how a perfect crystal gives at first, and nothing of when it yields or breaks. Our DFT code, VASP or ABINIT gives the forces and stresses, and our own scripts fit the constants to them. Outside our DFT code they also relax the atoms, and they correct VASP's stress for its cutoff."}, "notes": ["Our DFT code strained the relaxed crystal, in PBE."], "values": {"bulk_modulus_in_GPa": 214, "shear_modulus_in_GPa": 104, "Young's_modulus_in_GPa": 268}, "structure": {"cell": {"a": 3.506}, "sites": [["Ni", "3c", 0, 0.5, 0.5], ["Si", "1a", 0, 0, 0]], "relaxed_in": "PBE", "starting_structure": "a calculated one from the Materials Project"}, "notes_on_the_results": {"notes": ["Elastic constants in GPa (atoms relaxed under strains of about 2%): C₁₁ = 311, C₁₂ = 166, C₄₄ = 131.", "A polycrystal, by Hill's mean: bulk modulus 214 GPa, shear modulus 104 GPa, Young's modulus 268 GPa, Poisson's ratio 0.29."]}, "run_times": {"this_calculation": ["Our DFT code, PBE relaxation in a fixed cell for the elastic constants, 2 runs (4 atoms, 21×21×21 k-mesh, 1 step): 8 to 9 s each on 16 vCPUs (AMD EPYC)."]}}